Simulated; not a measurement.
{"formula": "CaYAuZn", "space_group": "F-43m", "property": "Bader charges", "method": {"name": "r²SCAN, with Bader's analysis of the density", "program": "our DFT code", "known_error": "In our tests on over 100 crystals, our DFT code's and VASP's mean charges of an element differed by 0.01 e in the median, and by about 0.3 e at most, in perchlorates, where our DFT code's match a calculation with all the electrons."}, "notes": ["A Bader charge is not an oxidation state: in a salt it's usually smaller, and in an alloy it also counts how the atoms share the space.", "Our own script averages the atoms' charges, and gives any maximum of the density on a bond between two like atoms of a non-metal or metalloid to those atoms.", "Electrons between the atoms, as in an electride, count as an atom's unless the density has a maximum there.", "The values leave out spin–orbit coupling."], "values": {"mean_charges_e": {"Ca": 1.34, "Y": 1.61, "Au": -1.91, "Zn": -1.04}, "mean_basin_volumes_Å3": {"Ca": 13.6, "Y": 17.2, "Au": 34.5, "Zn": 26.6}}, "structure": {"cell": {"a": 7.164}, "sites": [["Ca", "4a", 0, 0, 0], ["Y", "4b", 0.5, 0.5, 0.5], ["Au", "4c", 0.25, 0.25, 0.25], ["Zn", "4d", 0.75, 0.75, 0.75]], "relaxed_in": "r²SCAN", "starting_structure": "a calculated one from the Open Quantum Materials Database"}, "ground_state": {"method": "r²SCAN", "program": "our DFT code", "energy_above_hull_meV_per_atom": 68, "magnetic_order": "none"}, "run_times": {"this_property": ["Our DFT code, r²SCAN single point with Bader charges (4 atoms, 13×13×13 k-mesh): 11 s on 4 vCPUs (AMD EPYC)."]}}